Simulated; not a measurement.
{"property": "capture of carriers at a defect's level", "host": "monoclinic HfO₂", "formula": "HfO2", "space_group": "P2_1/c", "defect": "Ti on a site of Hf next to a vacancy of Hf", "symbol": "Ti_Hf–v_Hf", "level": "(-2/-3)", "method": "Every value is calculated by DFT, and not measured, in our plane-wave PAW DFT code. Each is under its method's name: the screened hybrid HSE06; DD-r²SCAN, which is r²SCAN with a share of 1/ε∞ = 0.22 of unscreened exact exchange; the middle-range hybrid HISS; or plain r²SCAN, whose gap is too narrow. The cell has 144 sites, on r²SCAN's lattice, with one mean-value k-point and smooth cutoffs centred on 510 eV (HSE06 and HISS) and 540 eV (DD-r²SCAN and r²SCAN). Each charge's start came from a search of many sites, shapes and spins in r²SCAN and HSE06, on an earlier build. HSE06 relaxed those starts. To find two states that a downhill path joins, one charge's structure is then given the other charge and relaxed. Each method relaxed both states at those spins, and followed each along the line through the minima, with closed shells kept unpolarised. Lower electronic states were searched for at both minima's structures, and not at the other points. The points take a looser SCF tolerance than the default, which moved a test's energy by under 0.2 meV. Where the carrier leaves its orbital on the defect, the difference of the two curves is extended as a straight line. Levels have Kumagai and Oba's correction (Phys. Rev. B 89, 195205), and count from that method's own band edges. The ions beyond the cell are added, as a second vibration that a point charge displaces, to the relaxation energies, Huang–Rhys factors, light, barriers and cross-sections. Cross-sections follow Alkauskas, Yan and Van de Walle (Phys. Rev. B 90, 075202), on each method's anharmonic curves. All take HSE06's electron–phonon coupling with the bands within 26 meV of the edge, uncorrected for the cell's charge, and a point charge's Sommerfeld factor at HSE06's harmonic mean mass. That analysis is by our own code. There is no spin–orbit coupling, dispersion term, vibrational entropy or narrowing of the gap by vibrations.", "lab_check": {"result": "This kind missed most of the marks that were set before it was compared with measurements. Only its levels passed. The figures are HSE06's, mostly for Si, Ge and GaN, and no gate oxide or silicon nitride was checked.", "levels": "Passed in HSE06 and DD-r²SCAN, and missed in the other two. 55 of 57 were found, and missed by 0.13 eV on average (10% of the gap), and by up to 0.67. DD-r²SCAN's missed by 0.13, HISS's by 0.18 and r²SCAN's by 0.28. Differences within a host missed by 0.14 eV, which is 90% of their mean size, though those over 0.2 eV had the right sign in 93% of pairs. The only three in oxides (Ga₂O₃ and ZnO) were all about 0.4 eV too shallow (34 to 71% of their depth). HSE06's gaps of GaN and AlN are 8% too narrow, and the other hybrids' 5 to 16% too wide. Oxides' gaps may be further off.", "relaxation_energies": "Missed. 20 were too large by 0.17 eV on average (53% of the measured mean), as an offset and not a factor, and the other hybrids' were larger still. In GaN about 0.07 eV of that comes from how the measured ones are defined. Changes within a host were good to 28%, and those over 0.1 eV had the right sign in 96% of pairs. Ten phonon energies were 37% too low, largely as they leave out the ions beyond the cell.", "light": "Missed. All 16 energies were too low, by 0.45 eV on average (17%; DD-r²SCAN's missed by 12% and HISS's by 11%) and by up to 1.3 in ZnO, though changes over 0.2 eV within a host all had the right sign. Ten widths in GaN were within 11% on average, but their order was unreliable.", "cross_sections": "Missed badly. 30 of 44 got a value. The 16 that release under three times their relaxation energy were off by a median factor of 10, and by up to 10⁵. The other 14 were off by a median factor of about 6,000, and by up to 10¹⁰ or more, nearly all too low, as were all 7 at attractive centres.", "barriers": "Missed. The cross-sections' own had a value for only 11, which missed by 0.02 eV on average, or as much as their size. Of the 16 classical barriers on the curves, 8 were under 0.1 eV, and the rest were 0.12 to 2.3 eV. So a high barrier or a small cross-section here doesn't show that the real capture is slow."}, "known_error": "A random sample, of 69 levels of 25 defects, was repeated in HSE06 in a cell about twice as large, at one k-point. In gaps over 2 eV the levels moved by 0.3% of the gap on average, the relaxation energies by 1.5% of their mean and the barriers by 5% of theirs. In narrower gaps those were 1.3%, 7% and 27%, the last mostly in a few cases. Cross-sections typically moved under twofold, but at worst by over 10⁵ (in Ge). By the later, fuller set of those repeats, about one in nine distances between the minima, and one in seven Huang–Rhys factors, moved by 10% or more. Searching 26 crossings in all coordinates changed their barriers by about 20% of their mean, and lowered 5 by over 0.1 eV. In a small cell, VASP's HSE06 repeated 172 sums of the two relaxation energies to 0.3% of their mean in the wider gaps, and to 0.5% in the narrower. In one more it ended in another electronic state, and was 55% higher. A barrier that rests on an extended curve is rough. Searching 61 defects again, with three times the random moves, found a lower state at 7 of their 183 stable charges (4%).", "definitions": "Q is the mass-weighted distance along the straight line from the higher charge's minimum (x = 0) to the lower's (x = 1). A charge's relaxation energy is its energy at the other's structure above its own minimum. Its phonon energy is from the cell's curvature along Q about that minimum, and its Huang–Rhys factor counts the phonons in its relaxation. A barrier on the curves is the least classical energy at which the two states meet, with the carrier at its band's edge. Tunnelling or a crossing off the line can make a real activation energy far lower, and a repulsive centre's field adds to it. Marcus's is (released − λ)²/4λ, for the mean relaxation energy λ, where the two are within twofold. A capture is inverted if it releases more than the final charge's relaxation energy. Light's energies are vertical ones, between the level and that band's edge. They're given where they lie in the gap and both charges keep the carrier on the defect, and don't show that it glows. A width is at half height, for a Gaussian. It takes one vibration along the line for all those in the cell, and so is narrower than they would give wherever soft and stiff ones both take part. A cross-section is for direct capture by many phonons alone, into one final structure, and is the coefficient over √(3kT/m), with the density-of-states mass. It leaves out capture through excited or hydrogen-like states, other vibrations, Auger capture and light, so a real one can be far larger. The carrier is taken to be in its band, though many oxides trap holes by themselves. A host's atom between the sites, with an empty site beside it, has sometimes just swung aside by about 1 Å, with its bonds whole. A small v is a vacancy.", "notes_with_values_in_HSE06_unless_they_name_another_method": ["In this host HSE06 traps a hole with no defect, about 0.11 eV from its band's edge. So a defect binds one only by as much as its level is deeper than that.", "Some of these results are doubtful; see the notes after them."], "band_gap_eV": {"HSE06": 5.72, "DD-r²SCAN": 6.58, "HISS": 6.58, "r²SCAN": 4.59}, "level_above_valence_band_eV": {"HSE06": 4.63, "DD-r²SCAN": 4.95, "HISS": 4.89, "r²SCAN": 4.1}, "distance_between_the_minima_u½Å": {"HSE06": 1.91, "DD-r²SCAN": 1.92, "HISS": 1.95, "r²SCAN": 1.89}, "longest_move_of_an_atom_Å": {"HSE06": 0.19, "DD-r²SCAN": 0.19, "HISS": 0.19, "r²SCAN": 0.21}, "part_of_each_relaxation_energy_from_ions_beyond_the_cell_eV": 0.28, "states": [{"charge": -2, "net_spin_μB": 0, "structure_in_HSE06": "One Ti lies on a 7-fold site of Hf, with 6 O at 1.72 to 2.24 Å. One O lies between the sites, with 1 O at 1.43 Å and 2 Hf at 2.22 to 2.42 Å. A 7-fold site of Hf is empty, 3.88 Å from the Ti and 2.12 Å from the O. A 3-fold site of O is empty, 4.47 Å from the Ti and 1.30 Å from the O. The two empty sites are 2.04 Å apart. Those two atoms are 4.89 Å apart.", "relaxation_energy_eV": {"HSE06": 1.1, "DD-r²SCAN": 1.14, "HISS": 1.21, "r²SCAN": 0.97}, "phonon_energy_meV": {"HSE06": 45, "DD-r²SCAN": 46, "HISS": 47, "r²SCAN": 42}, "Huang_Rhys_factor": {"HSE06": 22.0, "DD-r²SCAN": 22.0, "HISS": 23.0, "r²SCAN": 20.0}}, {"charge": -3, "net_spin_μB": 1, "structure_in_HSE06": "One Ti lies on a 7-fold site of Hf, with 6 O at 1.81 to 2.26 Å. One O lies between the sites, with 1 O at 1.43 Å and 2 Hf at 2.22 to 2.43 Å. A 7-fold site of Hf is empty, 3.88 Å from the Ti and 2.13 Å from the O. A 3-fold site of O is empty, 4.45 Å from the Ti and 1.31 Å from the O. The two empty sites are 2.04 Å apart. Those two atoms are 4.89 Å apart.", "relaxation_energy_eV": {"HSE06": 1.11, "DD-r²SCAN": 1.16, "HISS": 1.23, "r²SCAN": 0.81}, "phonon_energy_meV": {"HSE06": 43, "DD-r²SCAN": 44, "HISS": 45, "r²SCAN": 39}, "Huang_Rhys_factor": {"HSE06": 23.0, "DD-r²SCAN": 23.0, "HISS": 25.0, "r²SCAN": 17.0}}], "electron_capture": {"reaction": "Ti_Hf–v_Hf(-2) + e⁻ → Ti_Hf–v_Hf(-3)", "centre": "repulsive", "energy_released_eV": {"HSE06": 1.09, "DD-r²SCAN": 1.63, "HISS": 1.68, "r²SCAN": 0.49}, "barrier_on_the_curves_eV": {"HSE06": 0.0, "DD-r²SCAN": 0.05, "HISS": 0.04, "r²SCAN": 0.04}, "Marcus's_barrier_eV": {"HSE06": 0.0, "DD-r²SCAN": 0.05, "HISS": 0.04, "r²SCAN": 0.05}, "emitted_light_eV": {"DD-r²SCAN": 0.47, "HISS": 0.45}, "absorbed_light_that_frees_the_carrier_eV": {"HSE06": 2.19, "DD-r²SCAN": 2.77, "HISS": 2.9, "r²SCAN": 1.46}, "direct_multiphonon_cross_section_at_300_K_cm²": {"HSE06": 5.4e-19, "DD-r²SCAN": 1.9e-19, "HISS": 2.2e-19, "r²SCAN": 1.6e-19}, "its_range_among_the_hybrids_in_decades": 0.5, "in_HSE06": {"coupling_eV_per_u½Å": 0.019, "coupling_taken_at": "Ti_Hf–v_Hf(-3)", "Sommerfeld_factor_at_300_K": 0.00016, "coefficient_at_300_K_cm³_per_s": 5.1e-12, "cross_section_cm²": {"150 K": 4.3e-20, "450 K": 1.6e-18}, "its_activation_energy_near_300_K_eV": 0.08}}, "hole_capture": {"reaction": "Ti_Hf–v_Hf(-3) + h⁺ → Ti_Hf–v_Hf(-2)", "centre": "attractive", "energy_released_eV": {"HSE06": 4.63, "DD-r²SCAN": 4.95, "HISS": 4.89, "r²SCAN": 4.1}, "barrier_on_the_curves_eV": {"HSE06": "over 2.5", "DD-r²SCAN": "over 2.5", "HISS": "over 2.5", "r²SCAN": "over 2.5"}, "Marcus's_barrier_eV": {"HSE06": "over 2.5", "DD-r²SCAN": "over 2.5", "HISS": "over 2.5", "r²SCAN": "over 2.5"}, "emitted_light_eV": {"HSE06": 3.53, "DD-r²SCAN": 3.81, "HISS": 3.68, "r²SCAN": 3.13}, "its_width_at_0_K_eV": {"HSE06": 0.56, "DD-r²SCAN": 0.57, "HISS": 0.59, "r²SCAN": 0.53}, "absorbed_light_that_frees_the_carrier_eV": {"DD-r²SCAN": 6.11, "HISS": 6.13}, "doubts_on_the_cross_section": "In HSE06 the capture releases over three times its relaxation energy, where one vibration gives far too little, and other routes usually take over. An attractive centre often captures much faster through its hydrogen-like states.", "direct_multiphonon_cross_section_at_300_K_cm²": {"HSE06": "under 1e-24", "DD-r²SCAN": "under 1e-24", "HISS": "under 1e-24", "r²SCAN": "under 1e-24"}, "in_HSE06": {"coupling_eV_per_u½Å": 0.0088, "coupling_taken_at": "Ti_Hf–v_Hf(-2)", "Sommerfeld_factor_at_300_K": 45.0}}, "agreement_between_methods": {"the_level_lies": {"in the gap's upper half": "HSE06, DD-r²SCAN, HISS and r²SCAN"}, "the_lower_barrier_on_the_curves_is": {"the electron's": "HSE06, DD-r²SCAN, HISS and r²SCAN"}, "the_electron's_capture_is": {"not inverted": "HSE06 and r²SCAN", "inverted": "DD-r²SCAN and HISS"}, "the_hole's_capture_is": {"inverted": "HSE06, DD-r²SCAN, HISS and r²SCAN"}, "range_of_λ_among_the_hybrids_as_percent_of_its_mean": 10}, "atoms_in_HSE06": {"orbital_that_takes_the_carrier": "By Löwdin's projections at x = 0.5 and one k-point, which can make like atoms differ, it has 85% on Ti1 (mostly d), and 1% on the half of the atoms that is furthest from the defect.", "bonds_and_near_distances_that_change_most_Å_from_-2_to_-3": ["O3–O1 3.298 → 3.158", "O6–Ti1 2.125 → 2.263", "O4–Ti1 1.880 → 1.996", "Hf4–O6 2.339 → 2.233", "Hf3–O3 2.077 → 1.976", "O3–O11 4.555 → 4.458", "O3–Ti1 1.715 → 1.811", "O7–Ti1 2.172 → 2.247", "O12–O3 3.454 → 3.519"], "shortest_distances_between_a_vacancy's_neighbours_Å": ["O–O 1.43 → 1.43 (2.79 in the perfect crystal)", "O–O 2.75 → 2.70 (2.57 in the perfect crystal)", "O–O 2.79 → 2.79 (2.53 in the perfect crystal)", "O–O 2.81 → 2.80 (2.57 in the perfect crystal)", "O–O 2.86 → 2.86 (2.65 in the perfect crystal)", "O–O 2.87 → 2.87 (3.25 in the perfect crystal)"], "columns": "atom | place at x = 0, in Å from the defect's middle | move to x = 1, in Å | moments at x = 0 and 1, in μB | Bader charges likewise", "nearest_atoms": ["Ti1 | -1.52 -2.82 0.40 | -0.03 0.04 0.01 | 0.00 0.87 | 2.38 2.04", "O1 | 0.22 1.61 -0.74 | 0.00 0.01 0.00 | 0.00 0.00 | -0.71 -0.71", "O2 | 0.27 0.64 -1.79 | 0.00 0.04 -0.02 | 0.00 0.00 | -0.74 -0.74", "O3 | -0.82 -1.51 -0.46 | -0.03 0.18 0.05 | 0.00 -0.01 | -1.13 -1.25", "O4 | 0.02 -3.88 0.59 | 0.07 -0.03 0.01 | 0.00 0.02 | -1.30 -1.35", "O5 | -0.94 -2.16 2.17 | -0.01 0.00 0.09 | 0.00 0.02 | -1.32 -1.34", "Hf1 | -1.65 2.44 0.12 | 0.00 0.00 0.00 | 0.00 0.00 | 2.75 2.75", "O6 | -2.32 -4.12 -1.09 | -0.02 -0.08 -0.09 | 0.00 0.02 | -1.40 -1.41", "O7 | -3.19 -1.68 1.20 | -0.09 0.05 0.06 | 0.00 0.01 | -1.41 -1.42", "O8 | -2.77 -4.33 1.49 | 0.00 0.01 -0.01 | 0.00 0.00 | -1.40 -1.41", "Hf2 | 0.93 2.04 2.54 | 0.00 -0.01 0.00 | 0.00 0.00 | 2.73 2.72", "O9 | -0.83 2.96 1.99 | 0.00 0.00 0.00 | 0.00 0.00 | -1.39 -1.39", "O10 | 1.97 -1.75 1.37 | 0.01 0.00 0.01 | 0.00 0.00 | -1.34 -1.34", "O11 | 2.38 1.02 1.58 | 0.00 0.00 0.00 | 0.00 0.00 | -1.36 -1.36", "O12 | 2.47 -1.82 -1.45 | 0.00 0.00 0.00 | 0.00 0.00 | -1.34 -1.34", "Hf3 | -1.31 -0.68 -2.30 | 0.03 -0.01 0.07 | 0.00 0.00 | 2.76 2.74", "Hf4 | -1.19 -5.73 -2.35 | -0.01 0.01 0.00 | 0.00 0.00 | 2.76 2.76"]}, "curves_in_HSE06": {"columns": "x | Q in u½Å | the cell's energy in eV above its own minimum, of Ti_Hf–v_Hf(-2) | of Ti_Hf–v_Hf(-3). Brackets mark a point that the curve leaves out, as one charge's electrons are changing their state there or before it, and a dash one that wasn't obtained.", "points": ["-1.62 | -3.10 | 2.615 | –", "-1.21 | -2.31 | 1.413 | –", "-0.81 | -1.55 | 0.612 | –", "-0.40 | -0.77 | 0.148 | (1.574)", "0.00 | 0.00 | 0.000 | 0.826", "0.25 | 0.48 | 0.054 | 0.461", "0.50 | 0.95 | 0.212 | 0.203", "0.75 | 1.43 | 0.469 | 0.050", "1.00 | 1.91 | 0.819 | 0.000", "1.42 | 2.70 | 1.596 | 0.135", "1.88 | 3.59 | 2.724 | 0.592", "2.36 | 4.51 | 4.169 | 1.391", "2.88 | 5.50 | 5.993 | 2.590"]}, "host_crystal": {"primitive_cell_Å": ["5.1136 0.0000 -0.0068", "0.0000 5.1816 0.0000", "-0.8647 0.0000 5.2237"], "supercell_matrix": [[-1, 2, -1], [1, 2, 1], [2, -1, -1]], "nearest_image_Å": 12.4, "means_over_directions_in_r²SCAN": {"optical_permittivity": 4.55, "static_permittivity": 17.6, "mean_longitudinal_optical_phonon_meV": 83}, "masses_of_one_band_and_valley_in_HSE06": {"electron": {"density_of_states": 1.6, "harmonic_mean": 1.3}, "hole": {"density_of_states": 3.1, "harmonic_mean": 2.7}}}, "notes_on_the_results": {"notes_with_values_in_HSE06_unless_they_name_another_method": ["This Ti_Hf–v_Hf(-3) lies 2.30 eV above the lowest that was found at that charge, and so is metastable. The level between the two charges' lowest states is at 2.33 eV from the valence band's edge.", "Ti_Hf–v_Hf(-3) is never the lowest charge (a negative U), by at least 0.26 eV: -2 and -4 are equal at 2.08 eV from the valence band's edge."]}, "run_times": ["HSE06 relaxation and search for lower electronic states in our DFT code, 4 runs (143 atoms): 32 to 51 s each on one H100.", "HSE06 in our DFT code: both charges' relaxations, the points of both curves, and the searches for lower electronic states (143 atoms): 269 s on one H100.", "HSE06 relaxation of the perfect supercell, and band edges in the primitive cell, in our DFT code (144 atoms): 19 s on one H200.", "HSE06 electron–phonon couplings with the band edges in our DFT code (143 atoms): 193 s on one H100.", "DD-r²SCAN in our DFT code: both charges' relaxations, the points of both curves, and the searches for lower electronic states (143 atoms): 346 s on one H100.", "DD-r²SCAN relaxation of the perfect supercell, and band edges in the primitive cell, in our DFT code (144 atoms): 17 s on one H200.", "HISS in our DFT code: both charges' relaxations, the points of both curves, and the searches for lower electronic states (143 atoms): 358 s on one H100.", "HISS relaxation of the perfect supercell, and band edges in the primitive cell, in our DFT code (144 atoms): 49 s on one H200.", "r²SCAN in our DFT code: both charges' relaxations, the points of both curves, and the searches for lower electronic states (143 atoms): 1,286 s on 32 vCPUs (Intel Xeon 6975P-C).", "r²SCAN relaxation of the perfect supercell, and band edges in the primitive cell, in our DFT code (144 atoms): 20 s on 32 vCPUs (AMD EPYC)."]}